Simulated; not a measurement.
{"formula": "Ca2MgIr2", "space_group": "Immm", "property": "relaxed structure and formation energy", "method": {"name": "r²SCAN", "program": "dft", "known_error": "On alloys and other crystals with few anions or none in our tests, it missed measured formation enthalpies by 0.05 eV per atom and volumes by 1.5% on average. Its competing phases and elements may have used one too. Put on one zero, their energies agreed within 0.13 meV per atom in nine of ten, but about one magnetic run in fifty ended in another state."}, "notes": ["The values with spin–orbit coupling rest on a further run, with no atom moved and the spins started along c. All the others leave it out.", "The hull is built from a list of measured and predicted phases of these elements, in the same method. Most of those were relaxed by a learned potential and then loosely by DFT, which in a few left the potential's cell as it was.", "In our tests the cohesive energies of 22 transition metals missed by 0.4 eV per atom on average, and a compound carries its elements' errors in proportion.", "The states at the Fermi level are averaged over about 0.1 eV.", "The formation energy is relative to fcc Ca, hcp Mg and fcc Ir.", "Our list of phases has no other structure of this formula, so none was compared."], "caution": "Some of these results are doubtful; see the notes after them.", "values": {"formation_energy_eV_per_atom": -0.426, "energy_above_hull_meV_per_atom": 15, "cohesive_energy_eV_per_atom": 4.45, "band_gap_eV": 0.0, "states_at_fermi_level_per_eV_per_atom": 0.51, "unenhanced_sommerfeld_coefficient_mJ_per_K2_per_mol_of_atoms": 1.19, "density_g_per_cm3": 7.57, "volume_Å3_per_atom": 21.45, "magnetic_order": "ferromagnetic", "kind_of_order_is_decided_in_this_method": false, "net_moment_μB_per_formula_unit": 0.54, "formation_energy_with_spin_orbit_eV_per_atom": -0.417, "band_gap_with_spin_orbit_eV": 0.0, "dimensions_of_bonding": 3, "is_polar": false, "nearest_neighbours_Å": {"Ir–Ir": 2.52, "Mg–Ir": 2.66, "Ca–Ir": 3.06}, "neighbours": {"Ca": "6 Ir (2 at 3.06 and 4 at 3.08 Å), 4 Mg (2 at 3.29 and 2 at 3.44 Å) and 5 Ca (1 at 3.54 and 4 at 3.64 Å)", "Mg": "4 Ir at 2.66 Å and 8 Ca (4 at 3.29 and 4 at 3.44 Å) [distorted icosahedron]", "Ir": "2 Ir at 2.52 and 3.03 Å, 2 Mg at 2.66 Å and 6 Ca (2 at 3.06 and 4 at 3.08 Å)"}, "lowest_mixture_of_other_formulas": [{"formula": "Ca3MgIr3", "space_group": "Cmcm", "share_of_atoms": 0.84, "formation_energy_eV_per_atom": -0.45, "structure_is_by_analogy": true}, {"formula": "CaMg2Ir", "space_group": "Pnma", "share_of_atoms": 0.16, "formation_energy_eV_per_atom": -0.392, "structure_is_by_analogy": true}], "energy_above_that_mixture_meV_per_atom": 15}, "structure": {"cell": {"a": 4.367, "b": 5.547, "c": 8.852}, "sites": [["Ca", "4i", 0, 0, 0.3001], ["Mg", "2b", 0, 0.5, 0.5], ["Ir", "4g", 0, 0.2728, 0]], "relaxed_in": "r²SCAN", "before_relaxation": {"source": "a calculated one, made by putting other elements into a structure from the Materials Project or the Crystallography Open Database and relaxing it with the learned potential PET-OMat", "space_group": "Immm", "cell": {"a": 4.3, "b": 5.746, "c": 8.816}, "sites": [["Ca", "4i", 0, 0, 0.2985], ["Mg", "2b", 0, 0.5, 0.5], ["Ir", "4g", 0, 0.2768, 0]]}}, "notes_on_the_results": {"notes": ["DFT reaches this structure both by itself and after a learned potential has taken the relaxation's first steps. No distortion of lower symmetry was looked for, except any that an order of spins or orbitals brings, so the crystal may be unstable against one.", "The magnetic order is undecided, since the lowest states are too close to rank with confidence. DFT often gives a metal weak moments that the real one lacks, so this one's may not be real.", "Its states at the Fermi level have no value with spin–orbit coupling, since the ground state and the further runs with it and without it don't all have the same net moment, which may or may not be the coupling's doing.", "The moments vanish in a run with spin–orbit coupling, so the magnetic order that is given may exist only without it."]}, "run_times": {"relaxation_and_ground_state": ["r²SCAN single point, 9 runs (5 atoms): from 9 s (75 k-points, spin-polarised) to 41 s (480 k-points, spin-polarised, light settings) on 4 vCPUs, summing to 3.3 min.", "r²SCAN single point, 9 runs (10 atoms, spin-polarised): from 8 s (240 k-points, light settings) to 19 s (480 k-points) on 16 vCPUs (AMD EPYC), summing to 93 s.", "r²SCAN relaxation, 2 runs (5 atoms, spin-polarised): 11 s (432 k-points, 5 steps) and 14 s (360 k-points, 8 steps) on 16 vCPUs (AMD EPYC).", "r²SCAN relaxation (5 atoms, 135 k-points, spin-polarised, 5 steps): 24 s on 4 vCPUs (AMD EPYC).", "r²SCAN single point with band energies (5 atoms, 960 k-points, bands at 313 k-points, spin-polarised): 23 s on 16 vCPUs (AMD EPYC).", "r²SCAN single point with density of states (5 atoms, 245 k-points, 1,960-point k-mesh for the density of states, spin-polarised): 12 s on 16 vCPUs (Intel Xeon).", "r²SCAN+SOC single point with density of states, 3 runs (5 atoms, 245 k-points, 1,960-point k-mesh for the density of states): 60 s to 2.1 min each on 16 vCPUs (AMD EPYC), summing to 4.4 min.", "Together these used 2.1 vCPU-hours."]}}